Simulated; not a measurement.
{"series": "on Mo(110), with half a layer of O in threefold hollows (2×1): MMe₃ dissociates at its bond to Me", "what_changes": "the central atom M", "about": "These values are gathered from the members' own records, and the series may have further members that aren't given here. A pair of members is compared in the methods that have both. The methods disagree on it if two put it in opposite orders, each by more than any stated margin, and it's otherwise too close to tell if one is within that margin. Signs are counted likewise. A percentage is null where the mean size is within the margin. Agreement between methods doesn't show that they're right.", "quantities": [{"quantity": "the adsorption energy, in eV", "methods_and_checks": ["Plane-wave PAW DFT on slabs in the DFT code, with no zero-point terms. A learned potential proposed the structures, r²SCAN+rVV10 converged them, and any other method is a single point on those. This sort of step missed our check against measurements. Against 10 barriers from the gas to the dissociation of H₂, CH₄ and NH₃ on elemental metals, derived from experiments, r²SCAN+rVV10 was off by 0.34 eV on average (55% of their mean size), and too low in 9. Of 24 differences over 0.3 eV between those cases, r²SCAN+rVV10 had the right sign in 24, and was off by 0.26 eV (35%) on average. Most of the references are for a rigid face, where ours relaxes. That of H₂ on Ru is on the way in from the gas, where ours is a later saddle. No precursor was checked. RPBE has no dispersion term, so can put a state that dispersion binds, as it does a large adsorbed molecule, far too high. The methods' agreement is therefore also counted without it."], "members": [{"member": "Al (monomer)", "r²SCAN+rVV10": -1.52, "rev-vdW-DF2": -1.25, "RPBE": 0.02}, {"member": "In", "note": "Its own record lists a doubt. Its path starts with one bond already parted, for which no saddle was located.", "r²SCAN+rVV10": -1.02, "rev-vdW-DF2": -0.78, "RPBE": 0.37}], "agreement": {"margin": 0.03, "all methods but RPBE": {"on_each_member's_sign": {"agree": 2, "disagree": 0}, "on_each_pair's_order": {"agree": 1, "disagree": 0}}, "all methods": {"on_each_member's_sign": {"agree": 0, "disagree": 1, "too_close_to_tell": 1}, "on_each_pair's_order": {"agree": 1, "disagree": 0}}, "rev-vdW-DF2 against r²SCAN+rVV10": {"on_each_member's_sign": {"agree": 2, "disagree": 0}, "on_each_pair's_order": {"agree": 1, "disagree": 0}, "mean_difference": 0.255, "mean_absolute_difference_as_percent_of_the_mean_size": 20.1, "mean_absolute_difference_in_changes_between_members_as_percent_of_their_mean_size": 6.0}, "RPBE against r²SCAN+rVV10": {"on_each_member's_sign": {"agree": 0, "disagree": 1, "too_close_to_tell": 1}, "on_each_pair's_order": {"agree": 1, "disagree": 0}, "mean_difference": 1.47, "mean_absolute_difference_as_percent_of_the_mean_size": 115.4, "mean_absolute_difference_in_changes_between_members_as_percent_of_their_mean_size": 30.0}}}, {"quantity": "the reaction energy, in eV", "methods_and_checks": ["Plane-wave PAW DFT on slabs in the DFT code, with no zero-point terms. A learned potential proposed the structures, r²SCAN+rVV10 converged them, and any other method is a single point on those. This sort of step missed our check against measurements. Against 10 barriers from the gas to the dissociation of H₂, CH₄ and NH₃ on elemental metals, derived from experiments, r²SCAN+rVV10 was off by 0.34 eV on average (55% of their mean size), and too low in 9. Of 24 differences over 0.3 eV between those cases, r²SCAN+rVV10 had the right sign in 24, and was off by 0.26 eV (35%) on average. Most of the references are for a rigid face, where ours relaxes. That of H₂ on Ru is on the way in from the gas, where ours is a later saddle. No precursor was checked. RPBE has no dispersion term, so can put a state that dispersion binds, as it does a large adsorbed molecule, far too high. The methods' agreement is therefore also counted without it."], "members": [{"member": "Al (monomer)", "r²SCAN+rVV10": -2.71, "rev-vdW-DF2": -2.36, "RPBE": -0.94}, {"member": "In", "note": "Its own record lists a doubt. On a finer k-mesh, r²SCAN+rVV10 gives -2.17 eV.", "r²SCAN+rVV10": -2.15, "rev-vdW-DF2": -1.82, "RPBE": -0.34}], "agreement": {"margin": 0.03, "all methods but RPBE": {"on_each_member's_sign": {"agree": 2, "disagree": 0}, "on_each_pair's_order": {"agree": 1, "disagree": 0}}, "all methods": {"on_each_member's_sign": {"agree": 2, "disagree": 0}, "on_each_pair's_order": {"agree": 1, "disagree": 0}}, "rev-vdW-DF2 against r²SCAN+rVV10": {"on_each_member's_sign": {"agree": 2, "disagree": 0}, "on_each_pair's_order": {"agree": 1, "disagree": 0}, "mean_difference": 0.34, "mean_absolute_difference_as_percent_of_the_mean_size": 14.0, "mean_absolute_difference_in_changes_between_members_as_percent_of_their_mean_size": 3.6}, "RPBE against r²SCAN+rVV10": {"on_each_member's_sign": {"agree": 2, "disagree": 0}, "on_each_pair's_order": {"agree": 1, "disagree": 0}, "mean_difference": 1.79, "mean_absolute_difference_as_percent_of_the_mean_size": 73.7, "mean_absolute_difference_in_changes_between_members_as_percent_of_their_mean_size": 7.1}}}]}